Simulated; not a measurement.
{"formula": "MgGa2SiN4", "space_group": "I-42m", "property": "point defect", "of": {"defect": "Sn on Ga's site"}, "method": {"name": "DD-RSH-CAM supercell at one k-point, with the atoms held where r²SCAN left them after a search in PBEsol, and corrected for its size", "program": "VASP 6.6.1, with our DFT code for the band gap and the permittivities, and pydefect 0.10.1 for the correction", "known_error": "Seventeen donors' levels were 0.19 eV from measured ones on average, but the six deeper than 0.1 eV were 0.4 off and the worst 1.7."}, "notes": ["Charges from +1 to −1 were calculated, in a supercell of 80 atoms whose images lie 9.6 Å apart. There, at one mean-value k-point, away from Γ, VASP relaxed eleven defect structures with PBEsol, and then, with r²SCAN, the best at each charge that the defect held. A relaxation stops, often at its first step in the second functional, once it is predicted to gain under 4 meV more in the first or 8 meV in the second, and that gain is counted. One that runs out of steps may have up to 50 meV left. The size correction (after Kumagai and Oba) uses a static permittivity of 8.8 to 9.5 by axis.", "VASP then ran DD-RSH-CAM on four of the defect's structures and on the perfect cell, with the atoms held. Those are the states that were stable in r²SCAN or might become so, and the hybrid hasn't tested any other charge. The valence-band top is the perfect cell's highest level, moved by r²SCAN's step from its k-point to the true top, and the gap of 4.8 eV is DD-RSH-CAM's by our DFT code. DD-RSH-CAM's share of exact exchange falls from 100% at short range to 21% at long range, which is the inverse of the crystal's electronic permittivity, and is half way between at 0.3 Å.", "Only the nearest neighbours are listed, so longer bonds may be left out.", "The remaining notes are on the crystal's structure and ground state.", "The gap in r²SCAN is typically 20 to 30% too narrow, by our tests."], "caution": "Some of these results are doubtful; see the notes after them.", "structure": {"cell": {"a": 4.538, "c": 8.505}, "sites": [["Mg", "2a", 0, 0, 0], ["Ga", "4d", 0, 0.5, 0.25], ["Si", "2b", 0, 0, 0.5], ["N", "8i", 0.2211, 0.2211, 0.3793]], "relaxed_in": "r²SCAN", "starting_structure": "a calculated one from the Alexandria database"}, "values": {"host_band_gap_eV": 4.83, "stable_charges": [1, 0], "further_charges_may_be_stable": true, "transition_levels": [{"charges": "+1/0", "above_valence_band_eV": null, "below_conduction_band_eV": null}]}, "ground_state": {"method": "r²SCAN", "program": "our DFT code", "energy_above_hull_meV_per_atom": 29, "magnetic_order": "none"}, "notes_on_the_results": {"notes": ["As the Fermi level rises through the gap, the defect's charge goes from +1 to 0. (+1/0) isn't settled: at a charge of 0, the study in r²SCAN, with self-interaction taken out, traps its electron, and the hybrid binds it less than that study does, and by under 0.6 eV if at all, on a structure from that study. Whatever that state's energy, the charges +1 and −1 cross 4.81 eV above the valence-band top and 0.02 eV below the conduction-band bottom, so the donor level is at least that deep. It isn't known whether the defect can turn negative.", "Counting from the valence-band top, the study from r²SCAN's energies, in HSE06's gap of 4.2 eV, has (+1/0) at 3.81 eV. That puts (+1/0) 0.38 eV below HSE06's conduction-band bottom. That study's energy at a charge of 0 isn't plain r²SCAN's, whose self-interaction tends to spread a carrier. The trapped electron's energy is taken from its orbital, as calculated in the same structure without that carrier. Not all of that study's levels are settled.", "At a charge of +1, it has 4 N at 2.04 Å, where Ga had 4 N at 1.95 Å.", "With self-interaction taken out, the study in r²SCAN traps an electron 0.38 eV from the conduction-band bottom, at a charge of 0. Methods can differ by half an eV or more on such a carrier, even on one structure.", "These further numbers aren't settled. A state at a charge of 0 isn't counted, since a carrier is bound less than in r²SCAN with its self-interaction taken out. If it is counted, then by DD-RSH-CAM's own states, at +1, 0 and −1, (+1/0) lies 0.10 eV below the conduction-band bottom.", "No starting structure put a second electron into the first one's distortion, so a state with two may lie lower than any here, which would deepen its level or add one."]}, "run_times": {"this_property": ["Our DFT code, r²SCAN DFPT permittivity and Born charges with their ground state (8 atoms, 5×5×5 k-mesh, further k-points of its own for the field's response): 12 s on 4 vCPUs (AMD EPYC).", "Our DFT code, RPA@r²SCAN dielectric matrix at one q-point with its ground state (8 atoms, 9 k-points, 786 empty bands, 150 eV screening cutoff): 14 s on 4 vCPUs (AMD EPYC).", "Our DFT code, DD-RSH-CAM single point (8 atoms, 75 k-points): 11 s on 16 vCPUs (Intel Xeon).", "Our DFT code, DD-RSH-CAM's screened stand-in single point with band energies (8 atoms, 75 k-points, bands at 3 k-points): 48 s on 16 vCPUs (Intel Xeon).", "Our DFT code, r²SCAN single point (8 atoms, 5×5×5 k-mesh): 7 s on 4 vCPUs (AMD EPYC).", "Our DFT code, HSE06 single point with band energies (8 atoms, 75 k-points, bands at 3 k-points): 24 s on 16 vCPUs (AMD EPYC).", "Our DFT code, r²SCAN single point with band energies (8 atoms, 245 k-points, bands at 4 k-points): 8 s on 4 vCPUs (AMD EPYC).", "Our DFT code, r²SCAN DFPT Γ-point phonons, permittivity and Born charges with their ground state (8 atoms, 5×5×5 k-mesh, further k-points of its own for the field's response): 4 s on one H100 GPU.", "pydefect, finite-size charge corrections, 16 runs: 2 to 4 s each on 4 vCPUs, summing to 39 s.", "Its runs, timed or not, include those on the perfect crystal, and the semilocal search for the defect's structures."]}}